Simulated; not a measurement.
{"formula": "Na3Pu3SnSe8", "space_group": "R-3m", "property": "Mössbauer parameters", "of": {"nucleus": "119Sn"}, "method": {"name": "r²SCAN+rVV10", "program": "dft", "known_error": "In our tests its isomer shifts missed 27 measured ones by 0.12 mm/s on average, and its splittings were typically a quarter off, and too large for tin(II)."}, "notes": ["The parameters are for atoms at rest. Velocities are for the γ ray of 23.87 keV. The splitting has the sign of eQVzz, for the excited level's tabulated quadrupole moment Q of −132 mb (Stone, IAEA, INDC(NDS)-0833, 2021).", "The hyperfine field rests on the calculated magnetic order, leaves out its orbital and dipolar parts, and isn't given as a value. At Sb in Pd₂MnSb it was 15% too large (Phys. Rev. C 13, OSTI 7362589).", "The isomer shift is against CaSnO₃ or SnO₂, from the density at the nucleus by a straight line that is fitted to the measured shifts of 27 sites. How well it ranks similar crystals hasn't been tested.", "Spin–orbit coupling is left out, which can move the gradients at and beside Pu and Sn. In our tests it moved some heavy elements' by next to nothing, and Bi's in Bi₂Se₃ by over half.", "The gradients are those of the magnetic state, whose order, uneven filling of the orbitals or slight distortion can give a site a gradient or an asymmetry that the structure's symmetry forbids.", "The remaining notes are on the crystal's structure and ground state.", "A partly filled 5f shell has several states in r²SCAN, and a calculation can end in one that is up to 0.1 eV per atom above the lowest, with another gap and another ranking of the magnetic orders.", "r²SCAN puts the filled 5f levels of plutonium too high and the empty ones too low, which can close a gap, and then makes its magnetic order unreliable.", "r²SCAN+rVV10 can give a metal moments that are too large, or that the real one lacks, and can choose the wrong order."], "caution": "The crystal's structure or ground state is in some doubt; see the notes after the results.", "structure": {"cell": {"a": 8.333, "c": 20.493}, "sites": [["Na", "9d", 0.5, 0, 0.5], ["Pu", "9e", 0.5, 0, 0], ["Sn", "3a", 0, 0, 0], ["Se", "6c", 0, 0, 0.2541], ["Se", "18h", 0.1593, 0.8407, 0.0758]], "relaxed_in": "r²SCAN+rVV10", "starting_structure": "a calculated one from the Alexandria database"}, "values": {"sites": {"Sn": {"isomer_shift_mm_per_s": 1.84, "quadrupole_splitting_mm_per_s": 0.17, "Vzz_1e21_V_per_m2": -2.08, "asymmetry": 0, "Vzz_axis": "along c", "contact_hyperfine_field_T": null}}}, "ground_state": {"method": "r²SCAN+rVV10", "program": "dft", "energy_above_hull_meV_per_atom": 25, "magnetic_order": "ferromagnetic", "kind_of_order_is_decided_in_this_method": false}, "notes_on_the_results": {"notes": ["At Sn the calculation gives a contact hyperfine field of +70.5 T, counted as positive along the crystal's net spin moment.", "By Löwdin's projections, Sn's valence shell holds 1.36 s and 1.96 p electrons, of which the p orbital along the axis of Vzz holds 0.68 electrons, and the two across it 0.64 each on average. These counts move charge from anions to cations, so they compare only between sites with like neighbours, and to about 0.03 electron. In our tests an imbalance of under 0.2 electron followed the gradient poorly. In a few test crystals an s electron was worth about +3.6 mm/s of shift, and a p electron −0.4.", "The remaining notes are on the crystal's structure and ground state.", "The ground state's moments on plutonium are the spins alone, without the orbital moments that spin–orbit coupling brings. The real moments on plutonium, and their order, may be quite different, or they may vanish.", "The magnetic order is undecided, since the lowest states are too close to rank with confidence.", "Spin–orbit coupling takes the ground state's density of states at the Fermi level from 0.43 to 0.54 per eV per atom."]}, "run_times": {"this_property": ["r²SCAN+rVV10 single point with electric field gradients, 2 runs (15 atoms, spin-polarised): 95 s (6×6×6 k-mesh) and 3.2 min (8×8×8 k-mesh) on 16 vCPUs (Intel Xeon).", "r²SCAN+rVV10 single point (15 atoms, 6×6×6 k-mesh, spin-polarised): 1.9 min on 16 vCPUs (Intel Xeon).", "Together these used 1.8 vCPU-hours."]}}